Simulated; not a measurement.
{"formula": "CeNi9Si4", "space_group": "I4/mcm", "property": "plasma frequency and Fermi velocity", "method": {"name": "r²SCAN", "program": "The DFT code and BoltzTraP2 26.3.1", "known_error": "In our tests on 28 metals, its plasma frequencies missed the measured ones by 13% in the median and were mostly too high, most of all in the magnets Fe and FeSn, at 1.7 and 2.6 times the measured."}, "notes": ["The sums over the Fermi surface are at 300 K, without spin–orbit coupling. The plasma frequency is Drude's, unscreened. All electrons are taken to have one mean free path λ, which isn't calculated. Correlations that make electrons heavier are left out.", "These are the figures of the magnetic order that is given, and can change much with that order.", "Where Ce's 4f states lie at the Fermi level, their correlation can make the real velocity and plasma frequency far lower.", "The remaining notes are on the crystal's structure and ground state.", "r²SCAN leaves the 4f electron of trivalent Ce at the Fermi level, which can make an insulator a metal. A partly filled 4f shell has several states in r²SCAN, and a calculation can end in one that is up to 0.1 eV per atom above the lowest.", "r²SCAN can give a metal moments that are too large, or that the real one lacks, and can choose the wrong order."], "caution": "Some of these results are doubtful; see the notes after them.", "structure": {"cell": {"a": 7.768, "c": 11.304}, "sites": [["Ce", "4a", 0, 0, 0.25], ["Ni", "4d", 0, 0.5, 0], ["Ni", "16k", 0.0686, 0.2044, 0], ["Ni", "16l", 0.1304, 0.6304, 0.315], ["Si", "16l", 0.1709, 0.6709, 0.1169]], "relaxed_in": "r²SCAN", "starting_structure": "a measured one from the Crystallography Open Database"}, "values": {"plasma_frequency_eV": 2.19, "rms_fermi_velocity_1e5_m_per_s": 1.68, "resistivity_times_mean_free_path_1e-16_ohm_m2": 19.1, "lowest_plasma_frequency_eV": 1.94, "highest_plasma_frequency_eV": 2.6, "resistivity_times_mean_free_path_along_best_axis_1e-16_ohm_m2": 13.9, "resistivity_times_mean_free_path_along_worst_axis_1e-16_ohm_m2": 23.5}, "ground_state": {"method": "r²SCAN", "program": "dft", "energy_above_hull_meV_per_atom": 0, "magnetic_order": "antiferromagnetic", "kind_of_order_is_decided_in_this_method": false}, "notes_on_the_results": {"notes": ["The plasma frequency is 1.94 eV in the ab plane and 2.60 along c, with a root mean square of 2.19. On their own k-mesh, these sums have 0.79 states per eV and atom at the Fermi level.", "The resistivity times λ is 23.5 × 10⁻¹⁶ Ω m² in the ab plane and 13.9 along c, with a harmonic mean of 19.1.", "These figures aren't quite converged: between the two densest k-meshes that were used, the lowest, the middle and the highest plasma frequency differ by 0.06, 0.05 and 0.16 eV, and their root mean square by 4%.", "A check of the slopes at some points suggests that the interpolation makes the plasma frequency about 4% too low.", "The remaining notes are on the crystal's structure and ground state.", "The magnetic order is undecided, since the lowest states are too close to rank with confidence."]}, "run_times": {"this_property": ["r²SCAN single point with band energies, 55 runs (56 atoms, 150 k-points, spin-polarised): from 2.9 min (bands at 60 k-points) to 11 min (bands at 104 k-points) on 16 vCPUs, summing to 5.2 h.", "BoltzTraP2, band interpolation and Boltzmann transport, 6 runs (56 atoms, 58 bands): from 7 s (26 irreducible k-points) to 99 s (2,618 irreducible k-points) on 4 vCPUs (AMD EPYC), summing to 2.6 min.", "Together these used 83 vCPU-hours."]}}